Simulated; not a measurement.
{"formula": "CaGa2Te4", "space_group": "Cccm", "property": "lattice thermal conductivity", "of": {"temperature_K": 600}, "method": {"name": "the phonons' Boltzmann equation with three-phonon, four-phonon and isotope scattering, and wave-like tunnelling between branches, on forces from r²SCAN+rVV10", "program": "The DFT code, phono3py 4.13 and FourPhonon 1.3, with our own scripts for the force constants", "known_error": "In our test of r²SCAN near 300 K on 7 crystals with such strongly damped phonons, it was typically a factor of 1.4 from the measured value, and mostly too low."}, "notes": ["The crystal is taken as perfectly ordered, and any mixing of its elements on one kind of site, as in a solid solution, would usually lower the conductivity, and greatly if their masses differ widely.", "The conductivity is a mean over directions, for the perfect lattice as it is at 0 K, whether or not that survives to this temperature.", "The force constants were fitted to the forces in 100 randomly displaced supercells, with Born charges found by perturbation theory with r²SCAN.", "The strongest bonds set the cubic forces' share, which says little of a loosely held atom.", "The carriers' medians are weighted by the heat that each mode carries, and that of the free path needn't be the product of the other two. These medians follow whichever modes still carry the heat, so more scattering can raise them.", "The carriers' speed along a direction is only its part that way, and the figures that name no direction are of the mean.", "Branches are counted from the lowest at each wavevector.", "The phonons' mesh has 550 wavevectors, and a listed mode's share of the heat is that of all its equivalent wavevectors together. The modes nearest Γ also stand for the longer waves that the mesh misses, so their shares, and those of the lowest frequencies, depend on the mesh.", "Tunnelling between branches is in the conductivity, and is left out of the shares of the heat and of the medians.", "An element's sites are numbered in the order in which the structure lists them.", "Wavevectors q are in the reciprocal axes of the conventional cell.", "The values leave out spin–orbit coupling.", "The remaining notes are on the crystal's structure and ground state.", "Without spin–orbit coupling, a narrow gap in r²SCAN+rVV10 of a compound of Sb, Te, Hg or Tl can be too wide as well as too narrow."], "caution": "Some of these results are doubtful; see the notes after them.", "structure": {"cell": {"a": 6.717, "b": 11.368, "c": 11.401}, "sites": [["Ca", "4a", 0, 0, 0.25], ["Ga", "8l", 0.0018, 0.2611, 0], ["Te", "8k", 0.25, 0.25, 0.1786], ["Te", "8l", 0.2323, 0.9277, 0]], "relaxed_in": "r²SCAN+rVV10", "starting_structure": "a calculated one, made by putting other elements into a structure from the Materials Project or the Crystallography Open Database and relaxing it with the learned potential PET-OMat"}, "values": {"conductivity_W_per_m_K": 0.77, "conductivity_by_axis_W_per_m_K": {"a": 1.2, "b": 0.57, "c": 0.58}, "isotopically_pure_conductivity_W_per_m_K": 0.77, "conductivity_in_100_nm_grains_W_per_m_K": 0.64, "conductivity_by_axis_within_one_100_nm_grain_W_per_m_K": {"a": 0.94, "b": 0.49, "c": 0.48}, "frequency_below_which_heat_is_carried_in_100_nm_grains_cm-1": {"50%": 38, "90%": 100}, "percent_of_heat_by_the_lowest_three_branches_in_100_nm_grains": 56, "lattice_thermal_diffusivity_mm2_per_s": 0.58, "isochoric_heat_capacity_MJ_per_m3_K": 1.32, "heat_carriers": {"median_free_path_nm": 11, "median_speed_km_per_s": 1.8, "median_lifetime_ps": 5.4, "percent_of_heat_capacity_that_carries_half_the_heat": 0.99}, "heat_carriers_along_the_best_direction": {"median_speed_km_per_s": 1.4, "median_lifetime_ps": 4.7, "percent_of_heat_capacity_that_carries_half_the_heat": 0.8}, "heat_carriers_along_the_worst_direction": {"median_speed_km_per_s": 1.3, "median_lifetime_ps": 5.3, "percent_of_heat_capacity_that_carries_half_the_heat": 0.51}, "frequency_below_which_heat_is_carried_cm-1": {"50%": 31, "90%": 89}, "percent_of_heat_by_frequency_cm-1": {"0 to 20": 32, "20 to 40": 32, "40 to 60": 16, "60 to 80": 8, "80 to 100": 4, "100 to 120": 2, "120 to 140": 1, "140 to 160": 0, "160 to 180": 0, "180 to 200": 3, "over 200": 3}, "percent_of_heat_by_branch": {"1": 19, "2": 23, "3": 21, "4": 5, "5": 7, "6": 2, "7 to 42": 23}, "modes_that_carry_the_most_heat": [{"branch": 3, "at": "q = (1/11, 0, 0)", "equivalent_wavevectors": 2, "frequency_cm-1": 17, "speed_km_per_s": 3.8, "lifetime_ps": 52, "percent_of_heat": 5.6}, {"branch": 2, "at": "q = (0, 0, 1/5)", "equivalent_wavevectors": 2, "frequency_cm-1": 11, "speed_km_per_s": 1.9, "lifetime_ps": 64, "percent_of_heat": 2.5}, {"branch": 2, "at": "q = (1/11, 0, 1/5)", "equivalent_wavevectors": 4, "frequency_cm-1": 16, "speed_km_per_s": 2.1, "lifetime_ps": 30, "percent_of_heat": 2.3}, {"branch": 3, "at": "q = (1/11, 0, 1/5)", "equivalent_wavevectors": 4, "frequency_cm-1": 24, "speed_km_per_s": 3.1, "lifetime_ps": 14, "percent_of_heat": 2.3}, {"branch": 1, "at": "q = (1/11, 0, 0)", "equivalent_wavevectors": 2, "frequency_cm-1": 9, "speed_km_per_s": 1.9, "lifetime_ps": 83, "percent_of_heat": 2.3}, {"branch": 2, "at": "q = (1/11, 1/5, 0)", "equivalent_wavevectors": 4, "frequency_cm-1": 16, "speed_km_per_s": 2.0, "lifetime_ps": 30, "percent_of_heat": 2.2}, {"branch": 2, "at": "q = (1/11, 0, 0)", "equivalent_wavevectors": 2, "frequency_cm-1": 9, "speed_km_per_s": 2.0, "lifetime_ps": 60, "percent_of_heat": 1.9}, {"branch": 3, "at": "q = (0, 0, 1/5)", "equivalent_wavevectors": 2, "frequency_cm-1": 19, "speed_km_per_s": 3.2, "lifetime_ps": 17, "percent_of_heat": 1.9}], "heat_capacity_weighted_anharmonic_linewidth_percent_of_frequency": 5.9, "cubic_forces_at_classical_thermal_displacements_percent_of_harmonic": 27, "four_phonon_percent_of_heat_carrying_phonons_scattering": 14, "tunnelling_percent_of_conductivity": 16}, "ground_state": {"method": "r²SCAN+rVV10", "program": "dft", "energy_above_hull_meV_per_atom": 22, "magnetic_order": "none"}, "notes_on_the_results": {"notes": ["The conductivity would be 15% higher without four-phonon scattering, and 1% lower in the relaxation-time approximation.", "Our own correction for the longest sound waves, which phono3py's mesh samples poorly, gives 11% of the conductivity.", "The grains' walls are taken to scatter every phonon. The conductivity in grains includes 0.13 W/(m K) of tunnelling, which was calculated again with the walls' scattering added to the modes' widths. The values by axis within one grain include tunnelling.", "Tunnelling isn't calculated again for the mean values without four-phonon scattering and with one isotope of each element, but is held at 0.13 W/(m K).", "By the fitted force constants, the lowest optical mode at Γ is 33 cm⁻¹, moving the atoms mostly along b, with 77% of its kinetic energy on Te (45% on Te2 and 32% on Te1) and 23% on Ga; and the lowest mode of the waves that double the cell, at q = (0, 0, 1/2), is 18 cm⁻¹, moving the atoms mostly along b, with 75% of its kinetic energy on Te (39% on Te2 and 36% on Te1) and 20% on Ga. Under 40 cm⁻¹ the fit can be off by tens of cm⁻¹, and can hide a weak instability. A mode can be low because its atoms are heavy, so these shares needn't show which atom is held most loosely.", "At 600 K its phonons are strongly damped. Heat then also shifts their frequencies, which is left out, and can change the value by a third or more.", "A separate calculation of its harmonic spectrum, by frozen waves, found no imaginary mode at its own wavevectors."]}, "run_times": {"this_property": ["Drawing of randomly displaced supercells: 1 s on 4 vCPUs (Intel Xeon).", "r²SCAN+rVV10 single point, 78 runs: from 21 s (42 atoms, 6 k-points) to 4.7 min (56 atoms, 6 k-points) on 4 vCPUs, summing to 1.7 h.", "r²SCAN+rVV10 single point, 6 runs (70 atoms): from 3 s (4 k-points) to 4 s (2×2×2 k-mesh) on one H100 GPU, summing to 20 s.", "r²SCAN+rVV10 single point, 20 runs: from 9 s (42 atoms, 6 k-points) to 40 s (42 atoms, 16 k-points) on 16 vCPUs, summing to 6.8 min.", "r²SCAN DFPT permittivity and Born charges with their ground state (14 atoms, 108 k-points, 256-point k-mesh for the density and further k-points of its own for the field's response): 84 s on 16 vCPUs (AMD EPYC).", "phono3py and FourPhonon, phonon Boltzmann transport with three-phonon scattering and randomly sampled four-phonon processes, after a fit of force constants to given forces (14 atoms, 550 three-phonon q-points): 7.7 min on 16 vCPUs (AMD EPYC).", "Together these used 11 vCPU-hours and 20 s of an H100."]}}